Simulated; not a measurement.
{"formula": "Ca7Mg2N6", "space_group": "C2/m", "property": "lattice thermal conductivity", "of": {"temperature_K": 300}, "method": {"name": "the phonons' Boltzmann equation with three-phonon, four-phonon and isotope scattering, and wave-like tunnelling between branches, on forces from r²SCAN", "program": "The DFT code, phono3py 4.13 and FourPhonon 1.3, with our own scripts for the force constants", "known_error": "In our test of r²SCAN near 300 K on 7 crystals with such strongly damped phonons, it was typically a factor of 1.4 from the measured value, and mostly too low."}, "notes": ["Ca and Mg are ordered here on sites with like surroundings, over which a real sample may mix them at random. The conductivity is the ordered model's. Scattering by disorder is left out, so the disordered alloy's may be several times lower, above all where it mixes unlike masses.", "The conductivity is a mean over directions, for the perfect lattice as it is at 0 K, whether or not that survives to this temperature.", "The force constants were fitted to the forces in 92 randomly displaced supercells, with Born charges found by perturbation theory with r²SCAN.", "The strongest bonds set the cubic forces' share, which says little of a loosely held atom.", "The carriers' medians are weighted by the heat that each mode carries, and that of the free path needn't be the product of the other two. These medians follow whichever modes still carry the heat, so more scattering can raise them.", "Branches are counted from the lowest at each wavevector.", "The phonons' mesh has 630 wavevectors, and a listed mode's share of the heat is that of all its equivalent wavevectors together. The modes nearest Γ also stand for the longer waves that the mesh misses, so their shares, and those of the lowest frequencies, depend on the mesh. The four-phonon rates are sampled at random, so the lifetime and share of a mode that is scattered mostly that way can be far off.", "Tunnelling between branches is in the conductivity, and is left out of the shares of the heat and of the medians.", "An element's sites are numbered in the order in which the structure lists them.", "Wavevectors q are in the reciprocal axes of the conventional cell. After ≡ comes the shortest equivalent one.", "The remaining notes are on the crystal's structure and ground state.", "The gap in r²SCAN is typically 20 to 30% too narrow, by our tests."], "caution": "Some of these results are doubtful; see the notes after them.", "values": {"conductivity_W_per_m_K": 2.3, "conductivity_by_axis_W_per_m_K": {"a": 2.5, "b": 2.0, "c": 2.4}, "principal_conductivities_W_per_m_K": [2.0, 2.0, 2.9], "isotopically_pure_conductivity_W_per_m_K": 2.3, "conductivity_in_100_nm_grains_W_per_m_K": 2.0, "conductivity_by_axis_within_one_100_nm_grain_W_per_m_K": {"a": 2.1, "b": 1.8, "c": 2.0}, "frequency_below_which_heat_is_carried_in_100_nm_grains_cm-1": {"50%": 120, "90%": 318}, "percent_of_heat_by_the_lowest_three_branches_in_100_nm_grains": 41, "lattice_thermal_diffusivity_mm2_per_s": 1.1, "isochoric_heat_capacity_MJ_per_m3_K": 2.14, "heat_carriers": {"median_free_path_nm": 6.0, "median_speed_km_per_s": 3.9, "median_lifetime_ps": 1.4, "percent_of_heat_capacity_that_carries_half_the_heat": 0.78}, "frequency_below_which_heat_is_carried_cm-1": {"50%": 85, "90%": 287}, "percent_of_heat_by_frequency_cm-1": {"0 to 50": 37, "50 to 100": 18, "100 to 150": 13, "150 to 200": 10, "200 to 250": 8, "250 to 300": 5, "300 to 350": 3, "350 to 400": 2, "over 400": 4}, "percent_of_heat_by_branch": {"1": 19, "2": 21, "3": 11, "4": 4, "5": 4, "6": 6, "7 to 45": 35}, "modes_that_carry_the_most_heat": [{"branch": 1, "at": "q = (0, 0, 1/7)", "equivalent_wavevectors": 2, "frequency_cm-1": 32, "speed_km_per_s": 4.8, "lifetime_ps": 30, "percent_of_heat": 5.4}, {"branch": 2, "at": "q = (0, 1/5, 0)", "equivalent_wavevectors": 2, "frequency_cm-1": 29, "speed_km_per_s": 5.5, "lifetime_ps": 31, "percent_of_heat": 4.5}, {"branch": 3, "at": "q = (1/9, 0, 0)", "equivalent_wavevectors": 2, "frequency_cm-1": 40, "speed_km_per_s": 7.0, "lifetime_ps": 12, "percent_of_heat": 3.5}, {"branch": 2, "at": "q = (1/9, 0, 1/7)", "equivalent_wavevectors": 2, "frequency_cm-1": 54, "speed_km_per_s": 5.4, "lifetime_ps": 17, "percent_of_heat": 2.8}, {"branch": 1, "at": "q = (1/9, 0, 0)", "equivalent_wavevectors": 2, "frequency_cm-1": 28, "speed_km_per_s": 5.5, "lifetime_ps": 13, "percent_of_heat": 2.4}, {"branch": 2, "at": "q = (1/9, 1/5, 1/7)", "equivalent_wavevectors": 4, "frequency_cm-1": 44, "speed_km_per_s": 5.2, "lifetime_ps": 8.8, "percent_of_heat": 2.3}, {"branch": 3, "at": "q = (1/9, 1/5, 0)", "equivalent_wavevectors": 4, "frequency_cm-1": 62, "speed_km_per_s": 7.9, "lifetime_ps": 3.6, "percent_of_heat": 2.2}, {"branch": 2, "at": "q = (0, 0, 1/7)", "equivalent_wavevectors": 2, "frequency_cm-1": 37, "speed_km_per_s": 5.0, "lifetime_ps": 10, "percent_of_heat": 2.0}], "heat_capacity_weighted_anharmonic_linewidth_percent_of_frequency": 7.8, "that_linewidth_without_four_phonon_scattering_percent": 4.8, "cubic_forces_at_classical_thermal_displacements_percent_of_harmonic": 15, "four_phonon_percent_of_heat_carrying_phonons_scattering": 24, "tunnelling_percent_of_conductivity": 32}, "structure": {"cell": {"a": 6.076, "b": 12.546, "c": 6.393, "beta": 94.23}, "sites": [["Ca", "2a", 0, 0, 0], ["Ca", "4h", 0, 0.123, 0.5], ["Ca", "8j", 0.1515, 0.328, 0.8261], ["Mg", "4i", 0.3786, 0, 0.6721], ["N", "4i", 0.2568, 0, 0.3416], ["N", "8j", 0.2412, 0.3554, 0.1966]], "relaxed_in": "r²SCAN", "starting_structure": "a calculated one from the Alexandria database"}, "ground_state": {"method": "r²SCAN", "program": "dft", "energy_above_hull_meV_per_atom": 81, "magnetic_order": "none"}, "notes_on_the_results": {"notes": ["The direction of the lowest principal value lies 41° from c.", "The conductivity would be 47% higher without four-phonon scattering, and unchanged in the relaxation-time approximation.", "Our own correction for the longest sound waves, which phono3py's mesh samples poorly, gives 10% of the conductivity.", "The grains' walls are taken to scatter every phonon. The conductivity in grains includes 0.73 W/(m K) of tunnelling, which was calculated again with the walls' scattering added to the modes' widths. The values by axis within one grain include tunnelling.", "Tunnelling isn't calculated again for the mean values without four-phonon scattering and with one isotope of each element, but is held at 0.73 W/(m K).", "By the fitted force constants, the lowest optical mode at Γ is 79 cm⁻¹, with 87% of its kinetic energy on Ca (69% on Ca1 and 16% on Ca3); and the lowest mode of the waves that double the cell, at q = (1, 0, 1/2) ≡ (0, 1, 1/2), is 35 cm⁻¹, with 83% of its kinetic energy on Ca (56% on Ca1 and 27% on Ca3) and 17% on N (17% on N2). Under 40 cm⁻¹ the fit can be off by tens of cm⁻¹, and can hide a weak instability. A mode can be low because its atoms are heavy, so these shares needn't show which atom is held most loosely.", "At 300 K its phonons are strongly damped. Heat then also shifts their frequencies, which is left out, and can change the value by a third or more.", "A separate calculation of its harmonic spectrum, by frozen waves, found no imaginary mode at its own wavevectors."]}, "run_times": {"this_property": ["Drawing of randomly displaced supercells: 2 s on 4 vCPUs (Intel Xeon).", "r²SCAN single point, 88 runs: from 8 s (60 atoms, 6 k-points) to 58 s (75 atoms, 18 k-points) on 16 vCPUs, summing to 26 min.", "r²SCAN single point, 8 runs (45 atoms, 2×2×2 k-mesh): 16 to 32 s each on 4 vCPUs (Intel Xeon), summing to 3.2 min.", "r²SCAN DFPT permittivity and Born charges with their ground state (15 atoms, 81 k-points, further k-points of its own for the field's response): 55 s on 16 vCPUs (AMD EPYC).", "phono3py and FourPhonon, phonon Boltzmann transport with three-phonon scattering and randomly sampled four-phonon processes, after a fit of force constants to given forces (15 atoms, 630 three-phonon q-points): 7.0 min on 16 vCPUs (AMD EPYC).", "Together these used 9.1 vCPU-hours."]}}